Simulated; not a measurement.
{"formula": "In4Ti3Br12", "space_group": "Cm", "property": "phonon spectrum", "method": {"name": "harmonic phonons by finite displacements in r²SCAN+U+rVV10", "program": "Our DFT code for the forces and phonopy 4.13 for the interpolation, with our own scripts for the force constants and sums", "known_error": "In our tests of r²SCAN, 11 of 136 crystals with a measured structure had an imaginary mode, and in 7 crystals whose lowest mode was at 20i to 73i cm⁻¹, VASP's lay within 9 cm⁻¹ of it."}, "notes": ["The zone's boundary is listed only where a wave doubles the cell.", "A negative frequency is an imaginary one.", "Wavevectors q are in the reciprocal axes of the conventional cell.", "The remaining notes are on the crystal's structure and ground state.", "In our tests on five chlorides and bromides, the gap in r²SCAN with a U was up to 1.5 eV too narrow.", "r²SCAN+U+rVV10 can choose the wrong magnetic order, or give one to a crystal that really has none.", "With a U, an order of the d orbitals can distort a crystal far more than it really does."], "caution": "Some of these results are doubtful; see the notes after them.", "structure": {"cell": {"a": 12.755, "b": 7.373, "c": 13.015, "beta": 107.67}, "sites": [["In", "2a", 0, 0, 0], ["In", "2a", 0.1678, 0, 0.592], ["In", "2a", 0.3661, 0, 0.2168], ["In", "2a", 0.5978, 0, 0.8242], ["Ti", "2a", 0.6683, 0, 0.1543], ["Ti", "2a", 0.7545, 0, 0.4025], ["Ti", "2a", 0.8483, 0, 0.6638], ["Br", "2a", 0.0516, 0, 0.7786], ["Br", "2a", 0.4691, 0, 0.0314], ["Br", "2a", 0.6409, 0, 0.5419], ["Br", "2a", 0.8754, 0, 0.2713], ["Br", "4b", 0.128, 0.2511, 0.2809], ["Br", "4b", 0.2121, 0.2516, 0.0292], ["Br", "4b", 0.3056, 0.252, 0.7807], ["Br", "4b", 0.3851, 0.2557, 0.5334]], "relaxed_in": "r²SCAN+U+rVV10 (U = 1.4 eV on Ti)", "starting_structure": "a calculated one from the Materials Cloud three-dimensional crystals database, as copied in the data set Massive Atomic Diversity"}, "values": {"has_imaginary_modes": null, "highest_frequency_cm-1": 290, "optical_frequencies_at_gamma_cm-1": [-6, 3, 19, 22, 25, 28, 30, 36, 37, 38, 40, 40, 42, 44, 44, 53, 55, 56, 60, 64, 67, 68, 80, 85, 87, 93, 93, 99, 99, 103, 105, 107, 107, 108, 114, 118, 121, 128, 136, 136, 144, 145, 147, 173, 184, 221, 225, 236, 249, 252, 265, 267, 270, 288], "frequencies_at_zone_boundary_cm-1": {"q = (0, 0, 1/2)": [5, 6, 8, 18, 18, 21, 24, 24, 30, 31, 31, 34, 34, 37, 40, 40, 44, 47, 52, 56, 58, 63, 66, 68, 71, 81, 85, 89, 91, 91, 99, 100, 102, 104, 108, 108, 110, 115, 120, 126, 132, 133, 133, 144, 148, 149, 175, 183, 219, 223, 248, 253, 256, 263, 264, 282, 290], "q = (1, 0, 0)": [11, 21, 24, 28, 28, 29, 30, 34, 35, 35, 38, 40, 42, 45, 48, 49, 52, 55, 56, 62, 63, 66, 69, 73, 74, 79, 82, 87, 89, 95, 99, 101, 102, 105, 105, 109, 114, 115, 118, 119, 122, 135, 138, 140, 148, 159, 169, 178, 220, 225, 234, 250, 257, 263, 267, 274, 279], "q = (1, 0, 1/2)": [11, 19, 24, 26, 27, 29, 32, 32, 34, 35, 37, 40, 45, 45, 50, 51, 54, 56, 56, 58, 64, 67, 69, 69, 75, 79, 83, 89, 91, 94, 96, 99, 102, 106, 107, 110, 113, 114, 119, 119, 122, 133, 137, 145, 149, 156, 168, 178, 219, 227, 234, 252, 255, 260, 261, 274, 285], "q = (1/2, 1/2, 1/2)": [16, 20, 23, 27, 27, 30, 31, 34, 35, 36, 38, 42, 43, 44, 47, 48, 52, 56, 58, 62, 64, 67, 68, 72, 74, 80, 83, 86, 88, 95, 97, 101, 102, 104, 106, 107, 113, 115, 117, 121, 125, 136, 137, 140, 146, 159, 169, 178, 221, 224, 234, 248, 258, 263, 265, 276, 278], "q = (1/2, 1/2, 0)": [18, 19, 22, 23, 25, 28, 30, 31, 35, 36, 38, 40, 45, 47, 48, 51, 53, 55, 58, 61, 64, 69, 69, 71, 74, 79, 81, 87, 88, 94, 96, 100, 102, 106, 107, 109, 112, 114, 116, 122, 123, 133, 136, 144, 149, 156, 168, 178, 220, 226, 232, 251, 258, 259, 263, 272, 284]}, "dispersion_cm-1": {"(ζ, 0, 0)": {"ζ = 0": [-6, 0, 0, 0, 3, 19, 22, 25, 28, 30, 36, 37, 38, 40, 40, 42, 44, 44, 53, 55, 55, 60, 64, 67, 67, 80, 85, 87, 93, 93, 99, 99, 103, 105, 107, 107, 108, 114, 118, 121, 128, 136, 136, 144, 145, 147, 173, 184, 221, 225, 236, 249, 252, 265, 267, 270, 288], "ζ = 1/4*": [-7, -5, 10, 13, 13, 23, 24, 27, 28, 33, 36, 38, 38, 40, 41, 42, 45, 47, 54, 55, 57, 62, 64, 68, 69, 78, 84, 88, 92, 94, 98, 99, 103, 104, 107, 107, 110, 115, 118, 121, 127, 136, 136, 144, 147, 148, 172, 183, 220, 225, 236, 251, 252, 265, 268, 270, 286], "ζ = 1/2*": [-3, 7, 18, 21, 24, 25, 29, 29, 31, 36, 37, 39, 40, 41, 43, 45, 46, 52, 54, 57, 61, 64, 66, 70, 72, 75, 84, 88, 90, 97, 97, 100, 102, 103, 106, 108, 112, 116, 118, 119, 125, 136, 136, 143, 147, 153, 171, 181, 220, 225, 235, 251, 256, 264, 266, 273, 282], "ζ = 1": [11, 21, 24, 28, 28, 29, 30, 34, 35, 35, 38, 40, 42, 45, 48, 49, 52, 55, 56, 62, 63, 66, 69, 73, 74, 79, 82, 87, 89, 95, 99, 101, 102, 105, 105, 109, 114, 115, 118, 119, 122, 135, 138, 140, 148, 159, 169, 178, 220, 225, 234, 250, 257, 263, 267, 274, 279]}, "(0, ζ, 0)": {"ζ = 0": [-6, 0, 0, 0, 3, 19, 22, 25, 28, 30, 36, 37, 38, 40, 40, 42, 44, 44, 53, 55, 55, 60, 64, 67, 67, 80, 85, 87, 93, 93, 99, 99, 103, 105, 107, 107, 108, 114, 118, 121, 128, 136, 136, 144, 145, 147, 173, 184, 221, 225, 236, 249, 252, 265, 267, 270, 288], "ζ = 1/2*": [18, 19, 24, 25, 28, 29, 31, 35, 37, 40, 41, 42, 42, 45, 48, 48, 52, 55, 56, 61, 64, 66, 69, 70, 73, 79, 82, 86, 91, 95, 100, 101, 102, 103, 106, 108, 110, 114, 118, 121, 124, 135, 137, 142, 150, 155, 168, 178, 222, 224, 232, 252, 257, 260, 267, 275, 279], "ζ = 1": [11, 21, 24, 28, 28, 29, 30, 34, 35, 35, 38, 40, 42, 45, 48, 49, 52, 55, 56, 62, 63, 66, 69, 73, 74, 79, 82, 87, 89, 95, 99, 101, 102, 105, 105, 109, 114, 115, 118, 119, 122, 135, 138, 140, 148, 159, 169, 178, 220, 225, 234, 250, 257, 263, 267, 274, 279]}, "(0, 0, ζ)": {"ζ = 0": [-6, 0, 0, 0, 3, 19, 22, 25, 28, 30, 36, 37, 38, 40, 40, 42, 44, 44, 53, 55, 55, 60, 64, 67, 67, 80, 85, 87, 93, 93, 99, 99, 103, 105, 107, 107, 108, 114, 118, 121, 128, 136, 136, 144, 145, 147, 173, 184, 221, 225, 236, 249, 252, 265, 267, 270, 288], "ζ = 1/4*": [3, 4, 4, 11, 18, 20, 22, 25, 27, 31, 33, 35, 37, 39, 40, 41, 44, 46, 53, 55, 57, 62, 66, 67, 70, 79, 85, 88, 92, 92, 99, 100, 102, 104, 108, 108, 109, 115, 119, 123, 131, 134, 134, 144, 147, 148, 174, 184, 220, 224, 243, 251, 254, 264, 266, 275, 290], "ζ = 1/2": [5, 6, 8, 18, 18, 21, 24, 24, 30, 31, 31, 34, 34, 37, 40, 40, 44, 47, 52, 56, 58, 63, 66, 68, 71, 81, 85, 89, 91, 91, 99, 100, 102, 104, 108, 108, 110, 115, 120, 126, 132, 133, 133, 144, 148, 149, 175, 183, 219, 223, 248, 253, 256, 263, 264, 282, 290]}}, "density_of_states": {"bin_width_cm-1": 20, "percent_of_modes": [4, 17, 14, 11, 9, 14, 7, 5, 3, 0, 1, 4, 4, 6, 1], "percent_imaginary": 0.1}, "mean_frequency_cm-1": null, "zero_point_energy_meV_per_atom": null, "vibrational_entropy_J_per_K_mol_atoms": null, "isochoric_heat_capacity_J_per_K_mol_atoms": null}, "ground_state": {"method": "r²SCAN+U+rVV10", "program": "our DFT code", "energy_above_hull_meV_per_atom": 3, "magnetic_order": "antiferromagnetic", "kind_of_order_is_decided_in_this_method": false}, "notes_on_the_results": {"notes": ["The force constants are from frozen waves at 6 distinct wavevectors, on a superlattice that is at least 14 Å across. One more wave was calculated, where the interpolation was imaginary.", "No Born charges could be had, so the LO–TO splitting is left out near Γ, and the top of each band of modes may be too low. So may the highest frequency, and any gap between the bands may be too wide or not be real.", "It isn't settled whether any mode is imaginary. The lowest calculated mode is 6i cm⁻¹ at Γ. That mode's stiffness is within the calculation's noise of zero. It has 92% of its kinetic energy on Br. Br moves furthest.", "The sums over the modes don't count as values, since they need every mode to be real, which is in doubt. With every imaginary mode taken as a real one of the same size, the sums over the zone give a mean frequency of 106 cm⁻¹, a zero-point energy of 19.7 meV per atom, and at 298 K an entropy of 48.9 and a heat capacity of 24.2 J/(K·mol of atoms). The lowest gap in the spectrum runs from 159 to 168 cm⁻¹.", "The forces are those of its calculated antiferromagnetic order at 0 K.", "Its d or f orbitals are ordered, and how its modes split depends on which of their states the search found.", "The dispersion's lines are in the reciprocal axes of the conventional cell, and run from Γ up to the wave that doubles the primitive cell. A point with * is interpolated, which is least sure for the lowest branches, and can make a real mode imaginary. A mode with * that lies below the lowest calculated one may be the interpolation's own error. Here the interpolation may well make the lowest modes too soft. Without the LO–TO splitting, its longitudinal modes may be too low at ζ = 0, and any interpolated point is less sure.", "The remaining notes are on the crystal's structure and ground state.", "The crystal's relaxation began in space group R-3m with 19 atoms in the primitive cell, and didn't keep that symmetry.", "The magnetic order is undecided, since the lowest states are too close to rank with confidence.", "The gap depends on the order: in r²SCAN+U+rVV10 and on the same k-points, another state, with a net moment of 2.0 μB per formula unit, has a gap that is 0.12 eV narrower."]}, "run_times": {"this_property": ["Our DFT code, r²SCAN+U+rVV10 single point, 286 runs (spin-polarised): from 48 s (38 atoms, 30 k-points) to 9.3 min (76 atoms, 16 k-points) on 16 vCPUs, summing to 27 h.", "Our DFT code, r²SCAN+U+rVV10 single point, 34 runs (190 atoms, 6 k-points, spin-polarised): 8.2 to 23 min each on 32 vCPUs, summing to 8.3 h.", "Our DFT code, PBEsol+U single point, 4 runs (38 atoms, 12 k-points, spin-polarised): 24 to 55 s each on 16 vCPUs (AMD EPYC), summing to 2.9 min.", "Our DFT code, PBEsol+U search for the lowest filling of the orbitals, 2 runs (38 atoms, 2 k-points, spin-polarised, light settings): 12 to 13 min each on 4 vCPUs (AMD EPYC).", "Our DFT code, PBEsol+U relaxation, 3 runs (38 atoms, spin-polarised): from 35 s (12 k-points, 2 steps) to 3.9 min (12 k-points, 14 steps) on 16 vCPUs (AMD EPYC), summing to 6.9 min.", "Our DFT code, PBEsol+U single point with band energies, 3 runs (38 atoms, 36 k-points, spin-polarised): from 85 s (bands at 17 k-points) to 3.8 min (bands at 78 k-points) on 16 vCPUs (AMD EPYC), summing to 7.9 min.", "Our DFT code, PBEsol+U DFPT permittivity and Born charges with their ground state (38 atoms, 18 k-points, 32-point k-mesh for the field's response in a reduced basis, spin-polarised): 16 min on 32 vCPUs (AMD EPYC).", "phonopy, phonon spectrum and thermal properties from given force constants (19 atoms): 2 s on 4 vCPUs (AMD EPYC).", "phonopy, phonon density of states from given force constants (19 atoms): 1 s on 4 vCPUs (AMD EPYC).", "phonopy, phonon dispersion from given force constants (19 atoms): 1 s on 4 vCPUs (AMD EPYC).", "Together these used 708 vCPU-hours."]}}